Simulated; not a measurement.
{"formula": "NiPt(BO3)2", "space_group": "R-3", "property": "relaxed structure and formation energy", "method": {"name": "r²SCAN+U (U = 2.4 eV on Ni)", "program": "dft", "known_error": "On oxides and halides with a U in our tests, it missed measured formation enthalpies by 0.03 eV per atom and volumes by 1% on average. Its competing phases and elements may have used one too. Put on one zero, their energies agreed within 0.13 meV per atom in nine of ten, but about one magnetic run in fifty ended in another state."}, "notes": ["A learned potential took the relaxation's first steps, and DFT finished it. No distortion of lower symmetry was looked for, except any that an order of spins or orbitals brings, so the crystal may be unstable against one.", "The values with spin–orbit coupling rest on a further run, with no atom moved and the spins started along c. All the others leave it out.", "The hull is built from a list of measured and predicted phases of these elements, in the same method. Most of those were relaxed by a learned potential and then loosely by DFT, which in a few left the potential's cell as it was.", "The energies of the metals with a U, and of O₂, F₂ and Cl₂, each have a shift that is fitted to measured formation enthalpies.", "Our list of phases has no other structure of this formula, so none was compared.", "In our tests on oxides of divalent Mn or Ni, the gap in r²SCAN with a U was mostly too narrow, by up to 1.8 eV.", "r²SCAN+U can choose the wrong magnetic order, or give one to a crystal that really has none."], "caution": "Some of these results are doubtful; see the notes after them.", "values": {"formation_energy_eV_per_atom": -1.821, "energy_above_hull_meV_per_atom": 0, "band_gap_eV": 2.58, "gap_is_direct": false, "least_direct_gap_eV": 2.7, "density_g_per_cm3": 6.79, "volume_Å3_per_atom": 9.08, "magnetic_order": "ferromagnetic", "kind_of_order_is_decided_in_this_method": false, "net_moment_μB_per_formula_unit": 2.0, "formation_energy_with_spin_orbit_eV_per_atom": -1.831, "band_gap_with_spin_orbit_eV": 2.59, "dimensions_of_bonding": 3, "is_polar": false, "nearest_neighbours_Å": {"B–O": 1.37, "Pt–O": 2.02, "Ni–O": 2.07}, "neighbours": {"Ni": "6 O at 2.07 Å [NiO₆ octahedron]", "Pt": "6 O at 2.02 Å [PtO₆ octahedron]", "B": "3 O at 1.37 Å", "O": "1 B at 1.37 Å, 1 Pt at 2.02 Å and 1 Ni at 2.07 Å"}, "shortest_distances_of_other_pairs_Å": {"Ni–Pt": 3.62}, "lowest_mixture_of_other_formulas": [{"formula": "Ni3PtO2(BO3)2", "space_group": "C2/m", "share_of_atoms": 0.467, "formation_energy_eV_per_atom": -1.69, "structure_is_by_analogy": true}, {"formula": "B2O3", "space_group": "P3_121", "share_of_atoms": 0.333, "formation_energy_eV_per_atom": -2.632, "structure_is_from": "the Materials Project"}, {"formula": "PtO2", "space_group": "Pnnm", "share_of_atoms": 0.2, "formation_energy_eV_per_atom": -0.724, "structure_is_from": "the Materials Project"}], "energy_above_that_mixture_meV_per_atom": -10}, "structure": {"cell": {"a": 4.649, "c": 14.558}, "sites": [["Ni", "3a", 0, 0, 0], ["Pt", "3b", 0, 0, 0.5], ["B", "6c", 0, 0, 0.2459], ["O", "18f", 0.0033, 0.2971, 0.2478]], "relaxed_in": "r²SCAN+U (U = 2.4 eV on Ni)", "before_relaxation": {"source": "a guess, made by putting other elements into another crystal's structure, and relaxing or resizing it with learned potentials", "space_group": "R-3", "cell": {"a": 4.64, "c": 14.542}, "sites": [["Ni", "3a", 0, 0, 0], ["Pt", "3b", 0, 0, 0.5], ["B", "6c", 0, 0, 0.2467], ["O", "18f", 0.0014, 0.2972, 0.2484]]}}, "notes_on_the_results": {"notes": ["Another state ties with parallel spins, which are shown by convention.", "The lowest orders that were compared lie within 1 meV per magnetic atom of each other, so in this method the crystal would order only below about 10 K, if at all, unless other pairs of spins couple more strongly.", "Through its 6 O, Ni shares corners with 6 Pt and 6 B. Through its 6 O, Pt shares corners with 6 Ni and 6 B. Through its 3 O, B shares corners with 3 Ni and 3 Pt.", "The formation energy is relative to Ni's fitted energy, fcc Pt, α-rhombohedral B and O₂'s fitted energy.", "The relaxed crystal is itself among the listed phases, one built by analogy with a form of NiSnB₂O₆.", "The magnetic order is undecided, since the lowest states are too close to rank with confidence.", "The gap depends on the order: in r²SCAN+U and on the same k-points, another state, with opposed spins and no net moment, has a gap that is 0.05 eV wider.", "Occupations of the d shells' natural orbitals, out of 1 for each spin, with U = 2.4 eV on Ni: Ni, majority 1.00 × 3, 0.99 × 2 and minority 1.00, 0.99 × 2, 0.13 × 2.", "The band gap runs from the top of the valence bands at a point near k = (0.43, −0.18, 0.81) in the majority spin to the bottom of the conduction bands at the zone-boundary point k = (0, 0.5, 1) in the other. The least direct gap within one spin lies at the zone-boundary point k = (0, 0.5, 1). Here k is in the reciprocal axes of the conventional cell."]}, "run_times": {"relaxation_and_ground_state": ["The learned potential PET-OMat, first guess at the structure, which DFT may not use (10 atoms): 21 s on 4 vCPUs (AMD EPYC).", "r²SCAN+U single point, 6 runs: from 5 s (10 atoms, 100 k-points, light settings) to 16 s (10 atoms, 448 k-points, spin-polarised) on 4 vCPUs (AMD EPYC), summing to 55 s.", "r²SCAN+U single point, 3 runs (20 atoms, spin-polarised): from 6 s (64 k-points, light settings) to 16 s (224 k-points) on 16 vCPUs (AMD EPYC), summing to 28 s.", "r²SCAN+U relaxation (10 atoms, 100 k-points, spin-polarised, 6 steps): 16 s on 4 vCPUs (AMD EPYC).", "r²SCAN+U single point with band energies, 3 runs (10 atoms, 448 k-points, spin-polarised): from 7 s (bands at 141 k-points) to 11 s (bands at 67 k-points) on 16 vCPUs (AMD EPYC), summing to 27 s.", "r²SCAN+U single point with band energies (10 atoms, 81 k-points, bands at 17 k-points, spin-polarised): 9 s on 4 vCPUs (AMD EPYC).", "r²SCAN+U+SOC single point with band energies (10 atoms, 81 k-points, bands at 17 k-points): 41 s on 4 vCPUs (AMD EPYC).", "Together these used 24 vCPU-minutes."]}}